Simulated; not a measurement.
{"formula": "Y2AsSe", "space_group": "P4/mmm", "property": "Bader charges", "method": {"name": "r²SCAN, with Bader's analysis of the density", "program": "our DFT code", "known_error": "In our tests on over 100 crystals, our DFT code's and VASP's mean charges of an element differed by 0.01 e in the median, and by about 0.3 e at most, in perchlorates, where our DFT code's match a calculation with all the electrons."}, "notes": ["A Bader charge is not an oxidation state: in a salt it's usually smaller, and in an alloy it also counts how the atoms share the space.", "Our own script averages the atoms' charges, and gives any maximum of the density on a bond between two like atoms of a non-metal or metalloid to those atoms.", "Electrons between the atoms, as in an electride, count as an atom's unless the density has a maximum there."], "structure": {"cell": {"a": 4.094, "c": 5.781}, "sites": [["Y", "1a", 0, 0, 0], ["Y", "1d", 0.5, 0.5, 0.5], ["As", "1b", 0, 0, 0.5], ["Se", "1c", 0.5, 0.5, 0]], "relaxed_in": "r²SCAN", "starting_structure": "a calculated one, made by putting other elements into a structure from the Materials Project or the Crystallography Open Database and relaxing it with the learned potential PET-OMat"}, "values": {"mean_charges_e": {"Y": 1.77, "As": -1.95, "Se": -1.59}, "mean_basin_volumes_Å3": {"Y": 15.8, "As": 33.9, "Se": 31.4}}, "ground_state": {"method": "r²SCAN", "program": "our DFT code", "energy_above_hull_meV_per_atom": 10, "magnetic_order": "none"}, "notes_on_the_results": {"notes": ["The remaining notes are on the crystal's structure and ground state.", "The crystal lies 10 meV per atom above another structure of this formula, one built by analogy with a form of Sm₂AsSe, in space group R-3m."]}, "run_times": {"this_property": ["Our DFT code, r²SCAN single point with Bader charges (4 atoms, 2,048 k-points): 15 s on 4 vCPUs (AMD EPYC)."]}}